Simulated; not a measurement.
{"formula": "Ta3SBr4Cl3", "space_group": "P3m1", "property": "Bader charges", "method": {"name": "r²SCAN+rVV10, with Bader's analysis of the density", "program": "our DFT code", "known_error": "In our tests on over 100 crystals, our DFT code's and VASP's mean charges of an element differed by 0.01 e in the median, and by about 0.3 e at most, in perchlorates, where our DFT code's match a calculation with all the electrons."}, "notes": ["A Bader charge is not an oxidation state: in a salt it's usually smaller, and in an alloy it also counts how the atoms share the space.", "Our own script averages the atoms' charges, and gives any maximum of the density on a bond between two like atoms of a non-metal or metalloid to those atoms.", "The values leave out spin–orbit coupling.", "The remaining notes are on the crystal's structure and ground state.", "The gap of a halide in r²SCAN+rVV10 is typically 25 to 35% too narrow, by our tests."], "structure": {"cell": {"a": 6.987, "c": 6.19}, "sites": [["Ta", "3d", 0.1341, 0.8659, 0], ["S", "1a", 0, 0, 0.2833], ["Br", "1b", "1/3", "2/3", 0.7678], ["Br", "3d", 0.5024, 0.4976, 0.2316], ["Cl", "3d", 0.8345, 0.1655, 0.7485]], "relaxed_in": "r²SCAN+rVV10", "starting_structure": "a calculated one, made by putting other elements into a structure from the Materials Project or the Crystallography Open Database and relaxing it with the learned potential PET-OMat"}, "values": {"mean_charges_e": {"Ta": 1.67, "S": -0.89, "Br": -0.58, "Cl": -0.6}, "mean_basin_volumes_Å3": {"Ta": 13.5, "S": 24.6, "Br": 29.9, "Cl": 25.7}}, "ground_state": {"method": "r²SCAN+rVV10", "program": "our DFT code", "energy_above_hull_meV_per_atom": 0, "magnetic_order": "none"}, "run_times": {"this_property": ["Our DFT code, r²SCAN+rVV10 single point with Bader charges (11 atoms, 162 k-points): 32 s on 4 vCPUs (AMD EPYC)."]}}